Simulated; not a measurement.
{"material": "amorphous In₀.₆Nb₀.₄O₁.₉ on 4H-SiC", "family": "amorphous insulators on GaN and silicon carbide", "design": {"channel": "4H-SiC", "host": "In", "guest": "Nb", "share": 0.4, "nitrogen": 0}, "what": "one cell of amorphous In₀.₆Nb₀.₄O₁.₉", "formula": "In23Nb15O72", "method": "Quenched from the melt with the learned potential PET-MAD, which also gave the vibrations, and relaxed with its cell in r²SCAN (our DFT code). The gap with vibrations is from one snapshot, so its difference from the gap at rest is noisy. A gap is at Γ. It passes over one filled level for every 20 anions, and up to as many empty ones that are spread over fewer than ten atoms. The optical permittivity is from r²SCAN in VASP.", "check_against_measurements": {"summary": "Barriers for holes were compared with 18 photoemission values from three groups, mostly of simple oxides on GaN. A change of insulator within one group's values was 0.63 eV off, against 1.03 eV for predicting no change, but among the metal oxides alone it was hardly better than predicting no change. Barriers for electrons failed the same check (1.6 eV off, no better than no change), and oxynitrides, the interface's own dipole and the other properties are unchecked.", "properties": {"barrier for holes": {"bar": "missed, with an error in a change of 0.63 eV, where 0.5 was allowed and predicting no change gives 1.03", "least_change_taken_as_resolved": "0.65 eV"}}, "failed": {"barrier for electrons": "an error in a change of 1.63 eV, against a bar of 0.50 and 1.60 for predicting no change"}}, "known_limit": "Against 12 measured cases on GaN and SiC, ten of this method's conduction edges were within about 0.8 eV, as often high as low. MgO's was about 3 eV too low, and that of an oxide of Al and Ti 1.5 eV too high. So a change in the barrier for electrons between insulators was no better than predicting none.", "caveats": ["By our own rule, a cell is partly crystallised if its cations' strongest Bragg peak is over half a perfect crystal's. Glassy ones have 0.15 to 0.4 of it, and some lie between.", "The hybrid's gaps of these glasses can miss those of real films by about 2 eV either way. Silica's is 9.9 eV against a measured 8.9 (Afanas'ev and Stesmans, 2000), and MgO's barriers on GaN are 2.3 eV for holes and 0.1 for electrons, against a measured 1.2 and 2.8 (Supardan and colleagues, 2019)."], "quench_ps": 14.7, "partly_crystallised": false, "density_g_cm3": 5.711, "optical_permittivity_zz": 4.294, "gap_ev": {"r2scan": 2.959, "hse06": 3.992, "dielectric_dependent_pbe0": 4.573, "dielectric_dependent_pbe0_with_vibrations": 4.358}, "cations": {"In": {"anions_around": 5.478, "median_bond_angstrom": 2.147}, "Nb": {"anions_around": 5.667, "median_bond_angstrom": 1.974}}, "largest_force_left_ev_angstrom": 0.034, "structure_from_learned_potential": {"lattice_angstrom": [[11.468, 0.0, 0.0], [0.0, 11.468, 0.0], [0.0, 0.0, 11.468]], "sites_fractional": [["In", 0.8287, 0.9841, 0.4979], ["O", 0.2988, 0.7786, 0.0888], ["O", 0.6357, 0.8053, 0.6631], ["Nb", 0.8334, 0.3248, 0.8951], ["O", 0.7338, 0.1107, 0.2259], ["Nb", 0.2547, 0.2459, 0.4948], ["O", 0.4332, 0.6402, 0.6875], ["O", 0.9626, 0.733, 0.749], ["O", 0.3992, 0.1934, 0.5642], ["O", 0.4605, 0.7641, 0.9047], ["O", 0.0049, 0.0044, 0.8203], ["O", 0.9761, 0.4211, 0.3454], ["O", 0.5237, 0.4962, 0.3865], ["Nb", 0.1465, 0.2808, 0.8308], ["O", 0.1465, 0.8489, 0.9361], ["In", 0.2654, 0.9227, 0.4849], ["O", 0.8622, 0.2914, 0.7323], ["Nb", 0.3842, 0.1227, 0.8833], ["O", 0.8702, 0.6646, 0.1268], ["O", 0.5751, 0.3587, 0.6025], ["Nb", 0.2782, 0.7545, 0.9051], ["O", 0.8369, 0.7918, 0.5405], ["O", 0.1815, 0.5345, 0.2178], ["Nb", 0.22, 0.4928, 0.0596], ["O", 0.5169, 0.1994, 0.7828], ["In", 0.453, 0.6582, 0.0977], ["O", 0.8324, 0.2628, 0.0551], ["In", 0.8801, 0.5633, 0.2826], ["O", 0.7687, 0.4714, 0.1765], ["Nb", 0.8957, 0.8272, 0.1132], ["O", 0.1917, 0.6624, 0.7901], ["O", 0.5357, 0.2197, 0.3787], ["O", 0.8987, 0.477, 0.9137], ["In", 0.0128, 0.7551, 0.4983], ["In", 0.0987, 0.8601, 0.7548], ["O", 0.1039, 0.5921, 0.0031], ["In", 0.0272, 0.5834, 0.8339], ["In", 0.1237, 0.503, 0.4068], ["O", 0.2175, 0.1093, 0.8995], ["O", 0.4704, 0.4345, 0.8192], ["O", 0.5748, 0.7269, 0.438], ["O", 0.2989, 0.8577, 0.7713], ["In", 0.6525, 0.0664, 0.758], ["O", 0.7253, 0.6589, 0.8605], ["O", 0.777, 0.5842, 0.4312], ["Nb", 0.4504, 0.3264, 0.6925], ["In", 0.5677, 0.5926, 0.8024], ["O", 0.7884, 0.1379, 0.8607], ["O", 0.9626, 0.9205, 0.395], ["O", 0.1121, 0.4275, 0.7773], ["In", 0.8011, 0.812, 0.7871], ["In", 0.1753, 0.7199, 0.2243], ["O", 0.4768, 0.9967, 0.2786], ["In", 0.2638, 0.5709, 0.6417], ["O", 0.0317, 0.6628, 0.3411], ["O", 0.8787, 0.8345, 0.9591], ["In", 0.0661, 0.0038, 0.2764], ["O", 0.6724, 0.569, 0.6303], ["O", 0.9991, 0.2197, 0.894], ["O", 0.1192, 0.877, 0.5802], ["O", 0.4275, 0.2195, 0.9964], ["Nb", 0.6372, 0.9774, 0.2304], ["In", 0.0885, 0.0236, 0.9905], ["O", 0.9406, 0.0113, 0.1009], ["O", 0.4872, 0.9902, 0.8107], ["O", 0.6211, 0.0288, 0.0622], ["O", 0.3255, 0.5923, 0.9657], ["O", 0.3965, 0.9861, 0.0037], ["Nb", 0.4247, 0.6395, 0.4157], ["In", 0.331, 0.9498, 0.1741], ["O", 0.6802, 0.9169, 0.878], ["O", 0.1844, 0.3506, 0.9933], ["O", 0.3105, 0.3899, 0.6123], ["O", 0.0992, 0.5995, 0.5639], ["O", 0.7835, 0.3127, 0.3989], ["In", 0.4494, 0.8279, 0.6695], ["O", 0.0979, 0.3211, 0.4975], ["In", 0.7936, 0.0871, 0.0355], ["In", 0.7403, 0.2971, 0.2136], ["O", 0.0913, 0.1877, 0.6959], ["In", 0.4516, 0.3605, 0.2791], ["O", 0.3858, 0.4588, 0.129], ["In", 0.7593, 0.5632, 0.0156], ["O", 0.8231, 0.9927, 0.6839], ["O", 0.182, 0.05, 0.1473], ["O", 0.3089, 0.2562, 0.79], ["O", 0.5512, 0.8246, 0.1156], ["Nb", 0.9362, 0.1351, 0.7316], ["O", 0.4331, 0.9673, 0.5418], ["O", 0.3886, 0.6837, 0.2691], ["Nb", 0.5414, 0.902, 0.9656], ["O", 0.3484, 0.755, 0.5137], ["O", 0.6833, 0.3765, 0.9084], ["O", 0.6377, 0.1183, 0.5858], ["O", 0.5736, 0.3162, 0.1581], ["Nb", 0.6966, 0.7015, 0.5402], ["O", 0.5743, 0.5622, 0.0077], ["O", 0.0499, 0.8328, 0.1625], ["In", 0.6738, 0.4379, 0.4798], ["O", 0.297, 0.5416, 0.4456], ["O", 0.7629, 0.8698, 0.2089], ["In", 0.5135, 0.3834, 0.0003], ["O", 0.2969, 0.3088, 0.3564], ["O", 0.6655, 0.9859, 0.4058], ["O", 0.2232, 0.8784, 0.3141], ["Nb", 0.9488, 0.2681, 0.4274], ["O", 0.2094, 0.097, 0.4487], ["O", 0.9833, 0.1716, 0.3119], ["Nb", 0.5322, 0.0911, 0.4725], ["O", 0.9145, 0.1514, 0.5495]]}, "structure_after_r2scan": {"lattice_angstrom": [[11.502, 0.069, 0.065], [0.069, 11.491, -0.121], [0.065, -0.121, 11.412]], "sites_fractional": [["In", 0.8209, 0.9887, 0.4966], ["O", 0.2964, 0.7843, 0.0905], ["O", 0.6349, 0.8031, 0.6679], ["Nb", 0.8358, 0.3245, 0.8971], ["O", 0.7332, 0.1107, 0.2213], ["Nb", 0.2529, 0.2457, 0.4988], ["O", 0.4314, 0.6401, 0.6931], ["O", 0.9605, 0.7272, 0.74], ["O", 0.4015, 0.1914, 0.5618], ["O", 0.4638, 0.7654, 0.914], ["O", 0.0079, 0.0077, 0.8199], ["O", 0.9764, 0.4212, 0.3451], ["O", 0.5235, 0.4941, 0.3872], ["Nb", 0.1479, 0.2816, 0.8282], ["O", 0.1459, 0.8514, 0.9381], ["In", 0.2631, 0.9212, 0.489], ["O", 0.8646, 0.2895, 0.7327], ["Nb", 0.3845, 0.1246, 0.8827], ["O", 0.8701, 0.6648, 0.1272], ["O", 0.5782, 0.3552, 0.6036], ["Nb", 0.2794, 0.7566, 0.9071], ["O", 0.831, 0.7933, 0.5399], ["O", 0.1809, 0.5363, 0.2181], ["Nb", 0.2234, 0.4937, 0.0587], ["O", 0.5179, 0.1962, 0.7796], ["In", 0.4548, 0.6711, 0.0956], ["O", 0.8374, 0.2605, 0.0546], ["In", 0.883, 0.5639, 0.2807], ["O", 0.7698, 0.471, 0.1779], ["Nb", 0.8986, 0.8255, 0.1047], ["O", 0.1905, 0.6648, 0.792], ["O", 0.5382, 0.2202, 0.38], ["O", 0.8994, 0.4774, 0.9144], ["In", 0.0085, 0.7548, 0.5041], ["In", 0.0942, 0.8547, 0.7589], ["O", 0.1051, 0.5922, 0.0036], ["In", 0.0274, 0.5827, 0.8352], ["In", 0.1244, 0.5023, 0.405], ["O", 0.217, 0.1156, 0.901], ["O", 0.473, 0.4329, 0.8211], ["O", 0.5694, 0.7258, 0.4433], ["O", 0.3029, 0.8574, 0.7755], ["In", 0.6567, 0.0663, 0.7548], ["O", 0.7218, 0.6574, 0.8641], ["O", 0.7747, 0.5833, 0.4293], ["Nb", 0.4521, 0.3248, 0.6928], ["In", 0.5668, 0.5915, 0.8034], ["O", 0.7884, 0.1407, 0.8603], ["O", 0.9593, 0.9211, 0.399], ["O", 0.1126, 0.4274, 0.7744], ["In", 0.7979, 0.8049, 0.7863], ["In", 0.1743, 0.7209, 0.2262], ["O", 0.4738, 0.0065, 0.287], ["In", 0.264, 0.5726, 0.641], ["O", 0.0304, 0.6629, 0.3444], ["O", 0.8906, 0.8228, 0.9485], ["In", 0.0626, 0.9993, 0.2785], ["O", 0.6718, 0.5685, 0.6308], ["O", 0.0017, 0.2221, 0.8912], ["O", 0.1182, 0.8742, 0.5842], ["O", 0.4283, 0.2227, 0.9947], ["Nb", 0.634, 0.979, 0.2269], ["In", 0.0911, 0.0289, 0.9911], ["O", 0.9394, 0.0072, 0.0937], ["O", 0.4907, 0.9897, 0.8114], ["O", 0.6141, 0.0364, 0.0595], ["O", 0.3279, 0.5955, 0.9688], ["O", 0.3922, 0.9908, 0.0025], ["Nb", 0.4236, 0.6369, 0.4135], ["In", 0.3322, 0.9535, 0.1778], ["O", 0.6853, 0.9205, 0.88], ["O", 0.1866, 0.3531, 0.9883], ["O", 0.3132, 0.3898, 0.614], ["O", 0.1003, 0.5999, 0.5638], ["O", 0.7852, 0.3118, 0.3993], ["In", 0.4497, 0.8258, 0.6663], ["O", 0.0978, 0.3236, 0.496], ["In", 0.7914, 0.0856, 0.0336], ["In", 0.7422, 0.2972, 0.2132], ["O", 0.0954, 0.1876, 0.6906], ["In", 0.4496, 0.357, 0.2792], ["O", 0.3814, 0.4499, 0.1288], ["In", 0.7579, 0.562, 0.0181], ["O", 0.8283, 0.996, 0.6823], ["O", 0.1798, 0.0495, 0.1516], ["O", 0.3107, 0.2518, 0.785], ["O", 0.5407, 0.8415, 0.1232], ["Nb", 0.9405, 0.1346, 0.7285], ["O", 0.4309, 0.9656, 0.5416], ["O", 0.3875, 0.6805, 0.2673], ["Nb", 0.541, 0.9105, 0.9638], ["O", 0.3458, 0.7516, 0.5172], ["O", 0.686, 0.3795, 0.9142], ["O", 0.6417, 0.1031, 0.5775], ["O", 0.5758, 0.3149, 0.1585], ["Nb", 0.6957, 0.699, 0.5388], ["O", 0.5739, 0.5635, 0.0152], ["O", 0.0468, 0.8317, 0.1683], ["In", 0.6724, 0.4368, 0.4799], ["O", 0.298, 0.5394, 0.4445], ["O", 0.7602, 0.8738, 0.1896], ["In", 0.515, 0.3856, 0.0034], ["O", 0.2968, 0.3036, 0.3591], ["O", 0.6645, 0.9791, 0.3967], ["O", 0.2233, 0.8786, 0.3164], ["Nb", 0.9498, 0.2687, 0.4263], ["O", 0.2099, 0.0961, 0.4553], ["O", 0.9839, 0.1703, 0.3094], ["Nb", 0.5262, 0.0896, 0.4684], ["O", 0.9175, 0.1529, 0.5472]]}, "run_times": ["r²SCAN and HSE06 on the channel's crystal in our DFT code (8 atoms): 8 s on 16 vCPUs (Intel Xeon).", "melt, quench and vibrations of the glass with PET-MAD, 6 runs (110 atoms): 2,254 to 3,776 s each on 4 vCPUs (AMD EPYC).", "r²SCAN relaxation of the glass in our DFT code, 6 runs (110 atoms): 242 to 1,041 s each on 16 vCPUs (Intel Xeon).", "levels of the glass in our DFT code, once with HSE06 and twice with dielectric-dependent PBE0, 6 runs (110 atoms): 307 to 687 s each on 16 vCPUs (AMD EPYC, Intel Xeon).", "melt and quench of the insulator on the channel with PET-MAD, 10 runs (279 atoms): 1,033 to 1,771 s each on 16 vCPUs (AMD EPYC, Intel Xeon).", "r²SCAN relaxation of the stack in our DFT code, 10 runs (375 atoms): 242 to 481 s each on 16 vCPUs (Intel Xeon)."]}